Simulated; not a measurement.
{"subject": "A step of wet etching: the Si–N bond of SiF₃–NHSiH₃, attacked in water by H₂PO₄⁻, with 3 further water molecules", "context": "The cluster is a free molecule that stands for one site of silicon nitride, with no lattice to hold it. The etchant is met in hot phosphoric acid. Clusters and etchants are crossed systematically, so this needn't be a workable etch, and one step's rate isn't a film's etch rate.", "cluster_smiles": "F[Si:1](F)(F)[NH:2][SiH3]", "etchant_smiles": "[O-:3]P(O)(O)=O", "numbered_atoms": "1 is the centre, 2 leaves it, and 3 or an atom like it attacks. Protons on N, O, S and halogens are free to move, so the names are of the starting forms.", "total_charge": -1, "method": {"search": "A learned potential (OrbMol-v2), with a correction for the solvent that we fitted to DFT, searched at random for the complexes, intermediates and saddles, with protons passing directly or by way of the other molecules. It kept only paths on which the named etchant breaks the named bond, though a water may bind the centre too, and which leave the cluster's other bonds whole. So an attack by another of the molecules, on another bond or on a capping group may be faster. Most of that search ran on a quicker network that we taught to copy the potential, which then refined the lowest. All structures are closed shells, so no path by way of radicals, or of the solid's own electrons and holes, was searched.", "structures_and_vibrations": "B3LYP-D4 in PySCF, in a C-PCM continuum of water with SMD's radii (but at least 2 Å for metals), then converged the lowest candidates, followed each saddle downhill to both its ends by relaxations in short steps, and gave the vibrations, by differences of its forces. Its basis is def2-SVP on H to F, and def2-TZVP on heavier atoms without the main groups' f functions, with diffuse functions on N, chalcogens and halogens. Every structure, vibration and energy here is from DFT or beyond. ", "energies": "Final energies are single points by PySCF, in the def2-TZVPD basis with density fitting, in SMD's continuum of water at 25 °C, with SMD18's radii for Br and I and at least 2 Å for each metal. Elements past Kr have def2's scalar-relativistic core potentials, and there is no other relativity, no spin–orbit coupling and no counterpoise correction. The second continuum is C-PCM, with 1.2 times the van der Waals radii (1.32 Å for H, and at least 2.4 Å for metals) and no surface tensions. The values in a vacuum are on the same structures. There most ions with two or more negative charges don't bind their last electrons, which only the basis holds in. CCSD(T) is a composite estimate of its basis limit in a vacuum, with ωB97M-V's solvation energy added: Hartree–Fock in quadruple zeta, MP2's correlation extrapolated from triple and quadruple zeta (both by PySCF), and Psi4's DLPNO-CCSD(T) less its local MP2 in triple zeta, with its normal cut-offs, but for a tight one on pairs and looser ones on triples. The bases are jun-cc-pV(n+d)Z for H, B to F and Al to Cl, cc-pwCVnZ for the d block, and aug-cc-pwCVnZ less its highest diffuse shell for the heavier p block, with core potentials from Cu on. The d block's outer cores and the heavier p block's d shells are correlated, and other cores are frozen. On 14 small reactions of ours, the local approximation was 0.014 eV (0.6% of their mean size) from canonical CCSD(T) on average, and at most 0.04 eV (3%), and bound every complex a little too weakly. ωB97M-V was repeated in def2-QZVPPD, as a check of the basis. Psi4 repeated ωB97M-V as a second code, with PCMSolver's IEF-PCM on the same spheres, in the median of five tilings. It began from PySCF's orbitals in a small basis, and took from PySCF SMD's surface tensions and any core potentials' integrals.", "charges_and_bond_orders": "Charges, Wiberg's bond orders (both in intrinsic atomic orbitals) and frontier levels are ωB97M-V's in SMD. Atoms are numbered by their lines in that point's own structure, and angles are in degrees.", "free_energies": "A free energy adds to each method's energy the zero-point and thermal terms of a rigid rotor and harmonic oscillator, with Grimme's free-rotor entropy for soft modes, at 1 mol/L. Each state is the lowest arrangement that was found for it, with no symmetry number or entropy of conformers, so values are for one bond. Changes of conformer and of hydrogen bonds, the moves of protons away from an intermediate's centre or within the reactants' and products' complexes, and a metal's uptake of water are all taken to be fast.", "barriers_and_rates": "The barrier is the largest rise in free energy along the path, from the separate reactants, their complex, or any intermediate that is reached before that rise's top. B3LYP-D4, with estimated thermal terms, judges which minima off the path are so reached. But where such a minimum seemed deep enough to raise the barrier, and its way in lay within about 30 kJ/mol of that top, ωB97M-V at 25 °C settles it for all methods. Every method's barrier is along the path that is lowest by ωB97M-V, which needn't be its own lowest. Rates are Eyring's, with no tunnelling or recrossing. The continuum is that of pure water at 25 °C at every temperature, which is a rough stand-in for a hot or concentrated bath, and its own entropy is counted in the energy. Bringing molecules together costs a gas's entropy here, so a barrier from the separate reactants probably grows too fast with temperature, by roughly 15 kJ/mol in 100 K, and these rates give no reliable activation energy."}, "known_errors": "These calculations missed their check against measurements, in every method. On 31 measured rates of molecules in water, ωB97M-V's barriers are 13 kJ/mol (17%) off on average, which is over a hundredfold in rate. It orders 49 of 53 clearly different pairs of molecules' rates rightly, but its differences are about as far off as the measured ones are large. Against 19 etch rates of Si, Ge and their compounds, each taken as one site's barrier, it's 27 kJ/mol (30%) off, and orders only 16 of 21 clear pairs rightly, so it doesn't predict selectivities. Its 22 activation energies are 30 kJ/mol (51%) too low on average. No molecule tested an oxidation, fluoride's attack on Si, or any bond of Si or Ge but Si–O, and nothing tested HfO₂, ZrO₂, a low-k film or any III–V compound but AlN. For Si–N bonds, ωB97M-V's barriers are 38 kJ/mol (40%) too low on average against six etch rates of silicon nitride, and they wrongly make it faster than silica in dilute HF. In our own tests, three new searches in place of the one, with an earlier and less thorough way of following them up, moved 102 barriers by 4 kJ/mol (6%) on average, 13 of them by over 10, and by at most 26. Converging and vibrating the structures again in a triple-zeta basis on every atom moved 21 smaller cases' barriers by 1.2 kJ/mol (1.4%) on average, and by at most 4. The forces leave out the grid's response. Adding it, on a finer grid, moved 34 structures' free energies by 0.3 kJ/mol on average (0.4% of a typical barrier), and by at most 3.", "separate_reactants": {"about": "The zero of every level is the cluster alone at 1 mol/L, and the etchant together with its waters at 1 mol/L, each in the continuum.", "cluster": {"centre": "Si2", "centre's_charge": 2.09, "centre's_neighbours": [{"atoms": "Si2–N5", "group": "NH(Si), which leaves", "length_ang": 1.665, "bond_order": 0.86, "charge": -1.22, "hydrogen_bonds_accepted": 0}, {"atoms": "Si2–F1", "group": "F", "length_ang": 1.595, "bond_order": 0.65, "charge": -0.57, "hydrogen_bonds_accepted": 0, "angle_from_the_leaving_atom": 115}, {"atoms": "Si2–F3", "group": "F", "length_ang": 1.59, "bond_order": 0.65, "charge": -0.57, "hydrogen_bonds_accepted": 0, "angle_from_the_leaving_atom": 111}, {"atoms": "Si2–F4", "group": "F", "length_ang": 1.592, "bond_order": 0.65, "charge": -0.57, "hydrogen_bonds_accepted": 0, "angle_from_the_leaving_atom": 113}], "highest_filled_eV": -10.574, "lowest_empty_eV": 0.729, "imaginary_modes_counted_as_real_per_cm": ["52i"]}, "etchant_with_its_waters": {"molecules": "H₂PO₄⁻ + 3 H₂O", "highest_filled_eV": -10.132}}, "mechanism": "associative: the centre takes a new group, and the bond breaks afterwards", "lowest_path_found": [{"point": "the reactants' complex", "molecules": "Si₂H₄NF₃ + H₂PO₄⁻ + 3 H₂O", "free_energy_at_25_C_kJ_per_mol": {"ωB97M-V": 18.2, "PBE0-D3(BJ)": 16.3, "r²SCAN-D4": 14.4, "LC-ωPBE-D3(BJ)": 17.6, "ωB97M-V in C-PCM": 18.9}, "energy_without_thermal_terms_by_ωB97M-V_kJ_per_mol": -36.1, "centre": "Si2", "centre's_charge": 2.06, "centre's_neighbours": [{"atoms": "Si2–N5", "group": "NH(Si), which leaves", "length_ang": 1.659, "bond_order": 0.87, "charge": -1.23, "hydrogen_bonds_accepted": 0}, {"atoms": "Si2–F1", "group": "F", "length_ang": 1.598, "bond_order": 0.64, "charge": -0.57, "hydrogen_bonds_accepted": 0, "angle_from_the_leaving_atom": 117}, {"atoms": "Si2–F3", "group": "F", "length_ang": 1.593, "bond_order": 0.65, "charge": -0.57, "hydrogen_bonds_accepted": 0, "angle_from_the_leaving_atom": 113}, {"atoms": "Si2–F4", "group": "F", "length_ang": 1.597, "bond_order": 0.64, "charge": -0.57, "hydrogen_bonds_accepted": 0, "angle_from_the_leaving_atom": 112}]}, {"point": "saddle 1", "what": "Between the two ends of its descents, Si2–O10 forms.", "unstable_mode_per_cm": "32i", "that_mode_mostly_changes": ["Si2–O10"], "free_energy_at_25_C_kJ_per_mol": {"ωB97M-V": 22.8, "PBE0-D3(BJ)": 22.0, "r²SCAN-D4": 20.7, "LC-ωPBE-D3(BJ)": 22.8, "ωB97M-V in C-PCM": 26.5}, "energy_without_thermal_terms_by_ωB97M-V_kJ_per_mol": -32.6, "centre": "Si2", "centre's_charge": 2.07, "centre's_neighbours": [{"atoms": "Si2–N5", "group": "NH(Si), which leaves", "length_ang": 1.662, "bond_order": 0.86, "charge": -1.22, "hydrogen_bonds_accepted": 0}, {"atoms": "Si2–F1", "group": "F", "length_ang": 1.594, "bond_order": 0.65, "charge": -0.57, "hydrogen_bonds_accepted": 0, "angle_from_the_leaving_atom": 115}, {"atoms": "Si2–F3", "group": "F", "length_ang": 1.596, "bond_order": 0.65, "charge": -0.57, "hydrogen_bonds_accepted": 0, "angle_from_the_leaving_atom": 116}, {"atoms": "Si2–F4", "group": "F", "length_ang": 1.597, "bond_order": 0.64, "charge": -0.58, "hydrogen_bonds_accepted": 0, "angle_from_the_leaving_atom": 110}, {"atoms": "Si2–O10", "group": "O(P)", "length_ang": 3.109, "bond_order": 0.04, "charge": -1.06, "hydrogen_bonds_accepted": 2, "angle_from_the_leaving_atom": 64}], "other_imaginary_modes_counted_as_real_per_cm": ["15i"]}, {"point": "intermediate 1", "what": "an adduct", "molecules": "Si₂H₆PNO₄F₃⁻ + 3 H₂O", "free_energy_at_25_C_kJ_per_mol": {"ωB97M-V": -21.9, "PBE0-D3(BJ)": -17.6, "r²SCAN-D4": -23.8, "LC-ωPBE-D3(BJ)": -23.0, "ωB97M-V in C-PCM": -26.1}, "energy_without_thermal_terms_by_ωB97M-V_kJ_per_mol": -82.7, "centre": "Si2", "centre's_charge": 1.95, "centre's_neighbours": [{"atoms": "Si2–N5", "group": "NH(Si), which leaves", "length_ang": 1.714, "bond_order": 0.79, "charge": -1.19, "hydrogen_bonds_accepted": 0}, {"atoms": "Si2–F1", "group": "F", "length_ang": 1.728, "bond_order": 0.47, "charge": -0.62, "hydrogen_bonds_accepted": 1, "angle_from_the_leaving_atom": 92}, {"atoms": "Si2–F3", "group": "F", "length_ang": 1.705, "bond_order": 0.49, "charge": -0.64, "hydrogen_bonds_accepted": 0, "angle_from_the_leaving_atom": 91}, {"atoms": "Si2–F4", "group": "F", "length_ang": 1.644, "bond_order": 0.59, "charge": -0.6, "hydrogen_bonds_accepted": 0, "angle_from_the_leaving_atom": 124}, {"atoms": "Si2–O9", "group": "O(P)", "length_ang": 1.695, "bond_order": 0.61, "charge": -0.98, "hydrogen_bonds_accepted": 0, "angle_from_the_leaving_atom": 122}]}, {"point": "saddle 2", "what": "Between the two ends of its descents, H19 moves from O9 to O12 and H22 moves from O12 to N5.", "unstable_mode_per_cm": "970i", "that_mode_mostly_changes": ["N5–H22", "O12–H22"], "free_energy_at_25_C_kJ_per_mol": {"ωB97M-V": 17.4, "PBE0-D3(BJ)": 11.0, "r²SCAN-D4": 3.9, "LC-ωPBE-D3(BJ)": 8.3, "ωB97M-V in C-PCM": 22.5}, "energy_without_thermal_terms_by_ωB97M-V_kJ_per_mol": -38.7, "centre": "Si2", "centre's_charge": 1.98, "centre's_neighbours": [{"atoms": "Si2–N5", "group": "NH(Si), which leaves", "length_ang": 1.791, "bond_order": 0.63, "charge": -1.08, "hydrogen_bonds_accepted": 1}, {"atoms": "Si2–F1", "group": "F", "length_ang": 1.711, "bond_order": 0.49, "charge": -0.62, "hydrogen_bonds_accepted": 1, "angle_from_the_leaving_atom": 89}, {"atoms": "Si2–F3", "group": "F", "length_ang": 1.627, "bond_order": 0.62, "charge": -0.59, "hydrogen_bonds_accepted": 0, "angle_from_the_leaving_atom": 121}, {"atoms": "Si2–F4", "group": "F", "length_ang": 1.71, "bond_order": 0.49, "charge": -0.61, "hydrogen_bonds_accepted": 1, "angle_from_the_leaving_atom": 89}, {"atoms": "Si2–O11", "group": "O(P)", "length_ang": 1.655, "bond_order": 0.68, "charge": -0.98, "hydrogen_bonds_accepted": 0, "angle_from_the_leaving_atom": 122}], "other_changing_bonds": [{"atoms": "N5–H22", "length_ang": 1.321, "bond_order": 0.4}, {"atoms": "O9–H19", "length_ang": 1.471, "bond_order": 0.22}, {"atoms": "O12–H19", "length_ang": 1.043, "bond_order": 0.62}, {"atoms": "O12–H22", "length_ang": 1.202, "bond_order": 0.43}]}, {"point": "intermediate 2", "what": "an adduct", "molecules": "Si₂H₆PNO₄F₃⁻ + 3 H₂O", "free_energy_at_25_C_kJ_per_mol": {"ωB97M-V": -15.3, "PBE0-D3(BJ)": -15.2, "r²SCAN-D4": -19.5, "LC-ωPBE-D3(BJ)": -20.2, "ωB97M-V in C-PCM": -16.3}, "energy_without_thermal_terms_by_ωB97M-V_kJ_per_mol": -80.8, "centre": "Si2", "centre's_charge": 2.01, "centre's_neighbours": [{"atoms": "Si2–N5", "group": "NH₂(Si), which leaves", "length_ang": 1.939, "bond_order": 0.46, "charge": -0.96, "hydrogen_bonds_accepted": 0}, {"atoms": "Si2–F1", "group": "F", "length_ang": 1.627, "bond_order": 0.61, "charge": -0.59, "hydrogen_bonds_accepted": 0, "angle_from_the_leaving_atom": 87}, {"atoms": "Si2–F3", "group": "F", "length_ang": 1.676, "bond_order": 0.55, "charge": -0.6, "hydrogen_bonds_accepted": 1, "angle_from_the_leaving_atom": 176}, {"atoms": "Si2–F4", "group": "F", "length_ang": 1.627, "bond_order": 0.6, "charge": -0.59, "hydrogen_bonds_accepted": 0, "angle_from_the_leaving_atom": 88}, {"atoms": "Si2–O11", "group": "O(P)", "length_ang": 1.644, "bond_order": 0.67, "charge": -0.99, "hydrogen_bonds_accepted": 0, "angle_from_the_leaving_atom": 89}]}, {"point": "saddle 3", "what": "Between the two ends of its descents, Si2–O12 forms and H23 moves from O12 to O11.", "unstable_mode_per_cm": "86i", "that_mode_mostly_changes": ["Si2–O12"], "free_energy_at_25_C_kJ_per_mol": {"ωB97M-V": 4.4, "PBE0-D3(BJ)": 10.8, "r²SCAN-D4": 3.9, "LC-ωPBE-D3(BJ)": 2.2, "ωB97M-V in C-PCM": 5.2}, "energy_without_thermal_terms_by_ωB97M-V_kJ_per_mol": -60.0, "centre": "Si2", "centre's_charge": 2.0, "centre's_neighbours": [{"atoms": "Si2–N5", "group": "NH₂(Si), which leaves", "length_ang": 1.935, "bond_order": 0.47, "charge": -0.94, "hydrogen_bonds_accepted": 0}, {"atoms": "Si2–F1", "group": "F", "length_ang": 1.625, "bond_order": 0.6, "charge": -0.6, "hydrogen_bonds_accepted": 0, "angle_from_the_leaving_atom": 91}, {"atoms": "Si2–F3", "group": "F", "length_ang": 1.681, "bond_order": 0.54, "charge": -0.59, "hydrogen_bonds_accepted": 1, "angle_from_the_leaving_atom": 173}, {"atoms": "Si2–F4", "group": "F", "length_ang": 1.636, "bond_order": 0.59, "charge": -0.6, "hydrogen_bonds_accepted": 0, "angle_from_the_leaving_atom": 86}, {"atoms": "Si2–O7", "group": "O(P)", "length_ang": 1.642, "bond_order": 0.67, "charge": -1.0, "hydrogen_bonds_accepted": 0, "angle_from_the_leaving_atom": 87}, {"atoms": "Si2–O12", "group": "OH₂", "length_ang": 3.011, "bond_order": 0.05, "charge": -0.81, "hydrogen_bonds_accepted": 0, "angle_from_the_leaving_atom": 92}]}, {"point": "intermediate 3", "what": "an adduct", "molecules": "Si₂H₈PNO₅F₃⁻ + 2 H₂O", "free_energy_at_25_C_kJ_per_mol": {"ωB97M-V": -48.8, "PBE0-D3(BJ)": -41.9, "r²SCAN-D4": -49.4, "LC-ωPBE-D3(BJ)": -54.9, "ωB97M-V in C-PCM": -58.0}, "energy_without_thermal_terms_by_ωB97M-V_kJ_per_mol": -119.6, "centre": "Si2", "centre's_charge": 1.93, "centre's_neighbours": [{"atoms": "Si2–N5", "group": "NH₂(Si), which leaves", "length_ang": 1.956, "bond_order": 0.43, "charge": -0.94, "hydrogen_bonds_accepted": 0}, {"atoms": "Si2–F1", "group": "F", "length_ang": 1.69, "bond_order": 0.52, "charge": -0.64, "hydrogen_bonds_accepted": 0, "angle_from_the_leaving_atom": 88}, {"atoms": "Si2–F3", "group": "F", "length_ang": 1.714, "bond_order": 0.5, "charge": -0.6, "hydrogen_bonds_accepted": 1, "angle_from_the_leaving_atom": 178}, {"atoms": "Si2–F4", "group": "F", "length_ang": 1.697, "bond_order": 0.51, "charge": -0.65, "hydrogen_bonds_accepted": 0, "angle_from_the_leaving_atom": 89}, {"atoms": "Si2–O7", "group": "O(P)", "length_ang": 1.788, "bond_order": 0.49, "charge": -0.99, "hydrogen_bonds_accepted": 0, "angle_from_the_leaving_atom": 88}, {"atoms": "Si2–O12", "group": "OH", "length_ang": 1.758, "bond_order": 0.54, "charge": -0.87, "hydrogen_bonds_accepted": 1, "angle_from_the_leaving_atom": 89}]}, {"point": "saddle 4", "what": "Between the two ends of its descents, Si2–N5 breaks.", "unstable_mode_per_cm": "85i", "that_mode_mostly_changes": ["Si2–N5"], "free_energy_at_25_C_kJ_per_mol": {"ωB97M-V": -14.0, "PBE0-D3(BJ)": -4.1, "r²SCAN-D4": -14.6, "LC-ωPBE-D3(BJ)": -13.6, "ωB97M-V in C-PCM": -21.0}, "energy_without_thermal_terms_by_ωB97M-V_kJ_per_mol": -72.5, "centre": "Si2", "centre's_charge": 1.99, "centre's_neighbours": [{"atoms": "Si2–N5", "group": "NH₂(Si), which leaves", "length_ang": 3.066, "bond_order": 0.06, "charge": -1.02, "hydrogen_bonds_accepted": 0}, {"atoms": "Si2–F1", "group": "F", "length_ang": 1.706, "bond_order": 0.5, "charge": -0.62, "hydrogen_bonds_accepted": 1, "angle_from_the_leaving_atom": 88}, {"atoms": "Si2–F3", "group": "F", "length_ang": 1.675, "bond_order": 0.54, "charge": -0.64, "hydrogen_bonds_accepted": 0, "angle_from_the_leaving_atom": 82}, {"atoms": "Si2–F4", "group": "F", "length_ang": 1.646, "bond_order": 0.59, "charge": -0.6, "hydrogen_bonds_accepted": 0, "angle_from_the_leaving_atom": 73}, {"atoms": "Si2–O9", "group": "O(P)", "length_ang": 1.696, "bond_order": 0.58, "charge": -0.98, "hydrogen_bonds_accepted": 0, "angle_from_the_leaving_atom": 70}, {"atoms": "Si2–O12", "group": "OH", "length_ang": 1.674, "bond_order": 0.67, "charge": -0.89, "hydrogen_bonds_accepted": 1, "angle_from_the_leaving_atom": 176}]}, {"point": "the products' complex", "molecules": "SiH₂PO₅F₃²⁻ + SiH₆N⁺ + 2 H₂O", "free_energy_at_25_C_kJ_per_mol": {"ωB97M-V": -51.4, "PBE0-D3(BJ)": -49.2, "r²SCAN-D4": -56.1, "LC-ωPBE-D3(BJ)": -54.7, "ωB97M-V in C-PCM": -52.1}, "energy_without_thermal_terms_by_ωB97M-V_kJ_per_mol": -115.6, "centre": "Si2", "centre's_charge": 2.0, "centre's_neighbours": [{"atoms": "Si2–N5", "group": "NH₃(Si), which leaves", "length_ang": 3.768, "bond_order": 0, "charge": -0.81, "hydrogen_bonds_accepted": 0}, {"atoms": "Si2–F1", "group": "F", "length_ang": 1.636, "bond_order": 0.6, "charge": -0.6, "hydrogen_bonds_accepted": 0}, {"atoms": "Si2–F3", "group": "F", "length_ang": 1.723, "bond_order": 0.49, "charge": -0.64, "hydrogen_bonds_accepted": 1}, {"atoms": "Si2–F4", "group": "F", "length_ang": 1.708, "bond_order": 0.48, "charge": -0.63, "hydrogen_bonds_accepted": 1}, {"atoms": "Si2–O11", "group": "O(P)", "length_ang": 1.675, "bond_order": 0.64, "charge": -1.0, "hydrogen_bonds_accepted": 0}, {"atoms": "Si2–O13", "group": "OH", "length_ang": 1.659, "bond_order": 0.73, "charge": -0.92, "hydrogen_bonds_accepted": 0}]}], "barrier": {"at_25_C_kJ_per_mol": {"ωB97M-V": 39.2, "PBE0-D3(BJ)": 37.8, "r²SCAN-D4": 34.7, "LC-ωPBE-D3(BJ)": 41.4, "ωB97M-V in C-PCM": 48.7}, "range_over_the_methods_kJ_per_mol": 14.0, "that_range_as_percent_of_ωB97M-V's_barrier": 36, "by_ωB97M-V_it_runs": "from intermediate 1 to saddle 2", "its_parts_by_ωB97M-V_kJ_per_mol": {"energy_in_a_vacuum": 77.4, "the_continuum": -33.4, "zero_point_energy": -7.1, "thermal_enthalpy": -2.6, "minus_T_times_entropy": 5.0}, "the_same_rise_by_the_structures'_B3LYP-D4_kJ_per_mol": 31.4, "the_same_rise_in_repeats_kJ_per_mol": {"ωB97M-V/def2-QZVPPD": 41.4, "ωB97M-V by Psi4": 39.3}}, "rates": [{"celsius": 25, "barrier_by_ωB97M-V_kJ_per_mol": 39.2, "log10_of_the_rate_per_second_with_1_mol_per_L_of_etchant": {"ωB97M-V": 5.9, "PBE0-D3(BJ)": 6.2, "r²SCAN-D4": 6.7, "LC-ωPBE-D3(BJ)": 5.5, "ωB97M-V in C-PCM": 4.3}}, {"celsius": 80, "barrier_by_ωB97M-V_kJ_per_mol": 40.0, "log10_of_the_rate_per_second_with_1_mol_per_L_of_etchant": {"ωB97M-V": 6.9, "PBE0-D3(BJ)": 7.4, "r²SCAN-D4": 7.8, "LC-ωPBE-D3(BJ)": 6.8, "ωB97M-V in C-PCM": 5.5}}, {"celsius": 160, "barrier_by_ωB97M-V_kJ_per_mol": 47.0, "log10_of_the_rate_per_second_with_1_mol_per_L_of_etchant": {"ωB97M-V": 7.3, "PBE0-D3(BJ)": 7.4, "r²SCAN-D4": 7.5, "LC-ωPBE-D3(BJ)": 7.3, "ωB97M-V in C-PCM": 6.8}}], "another_path": {"mechanism": "associative: the centre takes a new group, and the bond breaks afterwards", "points": ["the reactants' complex", "saddle 1", "intermediate 1", "saddle 2", "intermediate 2", {"point": "saddle 5", "what": "Between the two ends of its descents, Si2–O12 forms.", "unstable_mode_per_cm": "85i", "that_mode_mostly_changes": ["Si2–O12"], "free_energy_at_25_C_kJ_per_mol": {"ωB97M-V": 5.2, "PBE0-D3(BJ)": 11.4, "r²SCAN-D4": 4.6, "LC-ωPBE-D3(BJ)": 2.8, "ωB97M-V in C-PCM": 6.2}, "energy_without_thermal_terms_by_ωB97M-V_kJ_per_mol": -60.1, "centre": "Si2", "centre's_charge": 2.0, "centre's_neighbours": [{"atoms": "Si2–N5", "group": "NH₂(Si), which leaves", "length_ang": 1.933, "bond_order": 0.47, "charge": -0.94, "hydrogen_bonds_accepted": 0}, {"atoms": "Si2–F1", "group": "F", "length_ang": 1.625, "bond_order": 0.6, "charge": -0.6, "hydrogen_bonds_accepted": 0, "angle_from_the_leaving_atom": 92}, {"atoms": "Si2–F3", "group": "F", "length_ang": 1.681, "bond_order": 0.54, "charge": -0.59, "hydrogen_bonds_accepted": 1, "angle_from_the_leaving_atom": 173}, {"atoms": "Si2–F4", "group": "F", "length_ang": 1.636, "bond_order": 0.59, "charge": -0.6, "hydrogen_bonds_accepted": 0, "angle_from_the_leaving_atom": 86}, {"atoms": "Si2–O7", "group": "O(P)", "length_ang": 1.642, "bond_order": 0.67, "charge": -1.0, "hydrogen_bonds_accepted": 0, "angle_from_the_leaving_atom": 87}, {"atoms": "Si2–O12", "group": "OH₂", "length_ang": 3.02, "bond_order": 0.05, "charge": -0.81, "hydrogen_bonds_accepted": 0, "angle_from_the_leaving_atom": 92}]}, {"point": "intermediate 4", "what": "an adduct", "molecules": "Si₂H₈PNO₅F₃⁻ + 2 H₂O", "free_energy_at_25_C_kJ_per_mol": {"ωB97M-V": -36.3, "PBE0-D3(BJ)": -32.1, "r²SCAN-D4": -40.0, "LC-ωPBE-D3(BJ)": -44.1, "ωB97M-V in C-PCM": -37.7}, "energy_without_thermal_terms_by_ωB97M-V_kJ_per_mol": -108.7, "centre": "Si2", "centre's_charge": 1.94, "centre's_neighbours": [{"atoms": "Si2–N5", "group": "NH₂(Si), which leaves", "length_ang": 1.943, "bond_order": 0.45, "charge": -0.94, "hydrogen_bonds_accepted": 0}, {"atoms": "Si2–F1", "group": "F", "length_ang": 1.672, "bond_order": 0.54, "charge": -0.63, "hydrogen_bonds_accepted": 0, "angle_from_the_leaving_atom": 89}, {"atoms": "Si2–F3", "group": "F", "length_ang": 1.701, "bond_order": 0.51, "charge": -0.6, "hydrogen_bonds_accepted": 1, "angle_from_the_leaving_atom": 177}, {"atoms": "Si2–F4", "group": "F", "length_ang": 1.685, "bond_order": 0.52, "charge": -0.64, "hydrogen_bonds_accepted": 0, "angle_from_the_leaving_atom": 88}, {"atoms": "Si2–O7", "group": "O(P)", "length_ang": 1.741, "bond_order": 0.55, "charge": -1.01, "hydrogen_bonds_accepted": 0, "angle_from_the_leaving_atom": 89}, {"atoms": "Si2–O12", "group": "OH₂", "length_ang": 1.869, "bond_order": 0.41, "charge": -0.71, "hydrogen_bonds_accepted": 0, "angle_from_the_leaving_atom": 88}]}, {"point": "saddle 6", "what": "Between the two ends of its descents, H22 moves from O12 to O10.", "unstable_mode_per_cm": "407i", "that_mode_mostly_changes": ["O10–H22", "O12–H22"], "free_energy_at_25_C_kJ_per_mol": {"ωB97M-V": -41.7, "PBE0-D3(BJ)": -38.7, "r²SCAN-D4": -47.5, "LC-ωPBE-D3(BJ)": -50.6, "ωB97M-V in C-PCM": -45.4}, "energy_without_thermal_terms_by_ωB97M-V_kJ_per_mol": -108.7, "note": "By ωB97M-V, with the thermal terms, it lies under a neighbouring minimum, and so is no barrier from that side.", "centre": "Si2", "centre's_charge": 1.93, "centre's_neighbours": [{"atoms": "Si2–N5", "group": "NH₂(Si), which leaves", "length_ang": 1.946, "bond_order": 0.45, "charge": -0.94, "hydrogen_bonds_accepted": 0}, {"atoms": "Si2–F1", "group": "F", "length_ang": 1.676, "bond_order": 0.53, "charge": -0.64, "hydrogen_bonds_accepted": 0, "angle_from_the_leaving_atom": 89}, {"atoms": "Si2–F3", "group": "F", "length_ang": 1.704, "bond_order": 0.51, "charge": -0.6, "hydrogen_bonds_accepted": 1, "angle_from_the_leaving_atom": 178}, {"atoms": "Si2–F4", "group": "F", "length_ang": 1.687, "bond_order": 0.52, "charge": -0.64, "hydrogen_bonds_accepted": 0, "angle_from_the_leaving_atom": 88}, {"atoms": "Si2–O7", "group": "O(P)", "length_ang": 1.754, "bond_order": 0.54, "charge": -1.0, "hydrogen_bonds_accepted": 0, "angle_from_the_leaving_atom": 89}, {"atoms": "Si2–O12", "group": "OH₂", "length_ang": 1.837, "bond_order": 0.44, "charge": -0.75, "hydrogen_bonds_accepted": 0, "angle_from_the_leaving_atom": 88}], "other_changing_bonds": [{"atoms": "O10–H22", "length_ang": 1.28, "bond_order": 0.35}, {"atoms": "O12–H22", "length_ang": 1.141, "bond_order": 0.48}]}, "intermediate 3", "saddle 4", "the products' complex"], "barrier_at_25_C_kJ_per_mol": {"ωB97M-V": 39.2, "PBE0-D3(BJ)": 37.8, "r²SCAN-D4": 34.7, "LC-ωPBE-D3(BJ)": 41.4, "ωB97M-V in C-PCM": 48.7}}, "net_reaction": {"about": "That bond's reaction with the neutral reagent, between separate molecules in the continuum with no explicit water, each at 1 mol/L but for water, which is pure. Against eight measured equilibria, ωB97M-V's net reactions are 28 kJ/mol (109%) too favourable for the four in which HF replaces a borate's OH, and 6 (47%) off on average for the rest.", "smiles": "F[Si](F)(F)N[SiH3] + O=P(O)(O)O >> N[SiH3] + O=P(O)(O)O[Si](F)(F)F", "free_energy_at_25_C_kJ_per_mol": {"ωB97M-V": -6.0, "PBE0-D3(BJ)": -4.5, "r²SCAN-D4": -9.4, "LC-ωPBE-D3(BJ)": -3.5, "CCSD(T)": -8.1, "ωB97M-V in C-PCM": -10.7}, "energy_without_thermal_terms_by_ωB97M-V_kJ_per_mol": -6.4}, "other_saddles_or_held_points": {"about": "These are the structures' own B3LYP-D4 energies, with no thermal terms, above the reactants' complex. None is on the paths above.", "list": [{"between": ["the products' complex", "intermediate 4"], "is_a_saddle": true, "energy_kJ_per_mol": -1.1, "changing_bonds_ang": ["Si–N 3.40"]}, {"between": ["the products' complex", "intermediate 2"], "is_a_saddle": false, "energy_kJ_per_mol": 0.4, "changing_bonds_ang": ["Si–N 3.42"]}, {"between": ["intermediate 1", "an adduct"], "is_a_saddle": true, "energy_kJ_per_mol": 10.6, "changing_bonds_ang": ["O–H 1.19", "O–H 1.23"]}, {"between": ["the reactants' complex", "an adduct"], "is_a_saddle": true, "energy_kJ_per_mol": 11.2, "changing_bonds_ang": ["Si–O 2.25"]}]}, "starts_in_the_search": 8778, "series": ["Si–NHSiH₃, with NH₂ or F on the centre, in which what changes is the number of F groups on the centre", "Si–NHSiH₃, with OH or F on the centre, in which what changes is the number of F groups on the centre", "SiF–NHSiH₃, with F or NHSiH₃ on the centre, in which what changes is the number of NHSiH₃ groups on the centre", "SiF₃ bound to N, in which what changes is the group that leaves", "SiF₃ bound to SiH₃ through a bridge, in which what changes is the bridge", "SiF₃–NHSiH₃ with each etchant"], "structures_ang": {"the separate cluster": ["F -2.493 -0.786 0.443", "Si -0.960 -1.150 0.191", "F -0.866 -1.523 -1.352", "F -0.737 -2.488 1.025", "N 0.131 0.044 0.590", "Si 0.981 1.204 -0.412", "H 0.312 0.137 1.595", "H 0.671 2.580 0.040", "H 0.517 0.998 -1.800", "H 2.444 0.985 -0.320"], "the reactants' complex": ["F 1.709 1.109 -2.803", "Si 1.578 -0.458 -2.517", "F 0.390 -0.958 -3.453", "F 2.923 -1.053 -3.140", "N 1.382 -0.917 -0.936", "Si 2.542 -1.155 0.339", "O -3.137 -0.382 -2.049", "P -2.173 -0.007 -0.973", "O -1.159 1.075 -1.583", "O -1.366 -1.119 -0.332", "O -2.984 0.779 0.168", "O -1.346 1.302 2.257", "O -0.650 -1.289 2.234", "O 0.260 2.325 0.285", "H 0.380 -1.000 -0.653", "H 2.372 -2.492 0.954", "H 2.386 -0.125 1.396", "H 3.893 -1.041 -0.260", "H -0.577 1.528 -0.902", "H -0.952 -1.291 1.284", "H -2.442 1.009 0.971", "H -1.644 1.689 3.094", "H -1.243 -1.901 2.694", "H -1.073 0.365 2.448", "H 1.159 1.979 0.388", "H -0.225 2.028 1.091"], "saddle 1": ["F 0.515 -0.427 -3.371", "Si 1.131 -1.471 -2.335", "F 0.165 -2.738 -2.433", "F 2.507 -1.955 -2.986", "N 1.396 -0.876 -0.806", "Si 2.777 -0.820 0.247", "O -2.889 0.852 -2.372", "P -2.022 0.793 -1.158", "O -0.859 1.884 -1.343", "O -1.403 -0.538 -0.795", "O -2.887 1.324 0.091", "O -1.448 0.994 2.371", "O -1.196 -1.585 1.661", "O 0.436 2.372 0.935", "H 0.500 -0.541 -0.418", "H 3.965 -1.254 -0.520", "H 2.584 -1.707 1.422", "H 2.970 0.566 0.745", "H -0.303 2.033 -0.524", "H -1.284 -1.255 0.725", "H -2.424 1.237 0.967", "H -1.791 1.171 3.260", "H -0.302 -1.955 1.715", "H -1.316 0.011 2.301", "H 1.322 1.998 1.051", "H -0.144 1.887 1.570"], "intermediate 1": ["F -0.181 -1.723 -0.881", "Si 0.772 -1.080 0.409", "F 1.643 -0.437 1.726", "F -0.373 -1.620 1.457", "N 2.133 -2.003 -0.075", "Si 3.705 -2.008 0.648", "O -0.037 2.766 -0.967", "P 0.568 1.960 0.240", "O 0.453 0.464 -0.213", "O 1.927 2.450 0.555", "O -0.389 2.121 1.480", "O -2.225 1.927 -2.068", "O -2.696 0.948 1.339", "O -2.603 -0.531 -0.966", "H 2.016 -2.591 -0.898", "H 4.544 -2.936 -0.155", "H 3.702 -2.494 2.052", "H 4.357 -0.673 0.636", "H -2.113 1.856 -3.028", "H -2.806 0.361 2.103", "H -1.296 1.659 1.417", "H -2.404 1.005 -1.755", "H -2.711 0.354 0.549", "H -0.898 2.416 -1.385", "H -3.318 -1.132 -1.225", "H -1.772 -1.056 -0.996"], "saddle 2": ["F -0.325 -1.545 -1.711", "Si 0.081 0.075 -1.339", "F 0.460 0.331 -2.901", "F 0.407 1.719 -0.997", "N -1.587 0.329 -0.737", "Si -2.361 1.938 -0.832", "O 3.273 0.229 1.095", "P 1.931 -0.431 1.105", "O 0.909 0.141 2.065", "O 2.147 -1.986 1.389", "O 1.309 -0.442 -0.358", "O -1.537 -0.270 1.712", "O 3.146 2.461 -0.563", "O 0.048 -3.319 0.429", "H -2.209 -0.399 -1.105", "H -3.813 1.687 -0.681", "H -2.100 2.580 -2.137", "H -1.877 2.772 0.285", "H -0.528 -0.150 1.944", "H 1.359 -2.539 1.110", "H -1.747 -1.213 1.822", "H -1.585 -0.005 0.541", "H 3.286 1.695 0.041", "H 2.211 2.364 -0.817", "H -0.157 -2.763 -0.351", "H -0.739 -3.259 0.992"], "intermediate 2": ["F -0.025 2.763 0.442", "Si 0.692 1.410 -0.105", "F 0.278 1.803 -1.681", "F 2.273 1.454 -0.489", "N 1.231 1.058 1.724", "Si 1.905 -0.584 2.083", "O -1.146 -2.228 -0.621", "P -1.469 -0.833 -0.167", "O -2.176 -0.667 1.144", "O -2.324 -0.049 -1.261", "O -0.069 -0.047 -0.118", "O -1.291 0.987 3.063", "O -0.959 0.069 -3.535", "O 0.089 -2.411 -3.013", "H 0.370 1.171 2.308", "H 0.765 -1.468 2.379", "H 2.673 -1.046 0.911", "H 2.785 -0.441 3.262", "H -0.344 0.712 -3.138", "H -1.896 -0.031 -2.171", "H -1.793 1.813 3.000", "H -1.675 0.395 2.362", "H 1.046 -2.421 -2.860", "H -0.496 -0.803 -3.455", "H -0.319 -2.399 -2.106", "H 1.876 1.793 2.039"], "saddle 3": ["F -0.878 -1.186 2.243", "Si -1.039 -0.239 0.932", "F -2.045 -1.304 0.108", "F -2.325 0.739 1.191", "N 0.030 1.153 1.748", "Si 0.279 2.741 0.912", "O 0.227 -0.490 -0.084", "P 1.056 -0.779 -1.406", "O 1.042 -2.369 -1.547", "O 2.479 -0.383 -1.137", "O 0.344 -0.133 -2.563", "O -1.582 1.439 -1.507", "O 2.827 0.426 1.449", "O -1.465 -3.254 -1.747", "H -0.334 1.330 2.693", "H 1.192 3.518 1.778", "H -1.027 3.413 0.801", "H 0.902 2.467 -0.393", "H 0.128 -2.757 -1.675", "H -1.810 -2.640 -1.067", "H -2.434 1.019 -1.692", "H 0.986 0.758 1.873", "H -0.917 0.888 -1.992", "H 2.747 0.098 0.516", "H -1.591 -4.141 -1.375", "H 3.209 -0.314 1.943"], "intermediate 3": ["F -2.532 0.460 -0.270", "Si -1.188 0.218 0.725", "F -1.846 -1.261 1.288", "F -1.934 1.072 1.986", "N -0.489 1.917 0.053", "Si 1.015 2.561 0.804", "O -0.382 -0.595 -0.649", "P 0.897 -1.368 -1.023", "O 0.482 -2.844 -1.398", "O 1.765 -1.466 0.296", "O 1.648 -0.777 -2.166", "O 0.274 0.018 1.682", "O 0.697 1.767 -2.654", "O -1.219 -3.731 0.387", "H -0.141 -3.265 -0.721", "H 2.145 1.691 0.438", "H 0.831 2.715 2.258", "H 1.225 3.902 0.203", "H 1.056 0.853 -2.551", "H 0.127 -0.016 2.636", "H -0.304 1.835 -0.965", "H 1.301 -0.921 1.029", "H 0.092 1.712 -3.409", "H -1.241 2.611 0.134", "H -0.799 -4.221 1.112", "H -1.482 -2.867 0.777"], "saddle 4": ["F -0.201 0.204 1.981", "Si 0.968 0.818 0.901", "F 1.898 1.560 -0.278", "F 0.856 2.258 1.692", "N -1.276 2.417 -0.445", "Si -2.785 1.836 0.151", "O 1.523 -1.107 -2.206", "P 0.095 -0.634 -1.738", "O 0.203 -0.127 -0.282", "O -0.799 -1.932 -1.581", "O -0.468 0.321 -2.720", "O 2.249 -0.059 1.528", "O 3.018 -2.000 -0.270", "O -1.435 -2.208 0.972", "H 2.114 -1.508 -1.483", "H -3.997 2.413 -0.504", "H -2.837 0.369 -0.048", "H -2.885 2.161 1.597", "H -0.969 2.083 -1.359", "H -1.054 -2.122 -0.622", "H 2.040 -0.552 2.336", "H 2.853 -1.315 0.423", "H 3.962 -1.930 -0.482", "H -1.051 3.403 -0.330", "H -0.997 -2.947 1.421", "H -1.024 -1.403 1.346"], "the products' complex": ["F 0.532 3.738 0.618", "Si 0.614 2.140 0.961", "F 2.271 2.352 1.383", "F -1.034 1.994 0.536", "N -1.593 -0.691 -0.186", "Si -3.266 -1.365 -0.013", "O 2.491 -0.773 0.430", "P 2.254 0.205 -0.688", "O 3.498 1.225 -0.798", "O 2.036 -0.339 -2.067", "O 1.010 1.131 -0.316", "O 0.300 -1.930 1.460", "O 0.253 1.559 2.472", "O -0.495 -0.934 -2.754", "H -1.526 0.315 0.061", "H -3.657 -1.171 1.397", "H -3.172 -2.792 -0.375", "H -4.127 -0.608 -0.941", "H -0.898 -1.187 0.435", "H -1.221 -0.775 -1.169", "H 0.362 -2.881 1.284", "H 3.566 1.773 0.007", "H 1.019 1.486 3.060", "H -0.809 -0.232 -3.343", "H 0.450 -0.698 -2.548", "H 1.142 -1.541 1.094"], "saddle 5": ["F -0.982 -1.199 2.258", "Si -1.086 -0.288 0.916", "F -2.027 -1.392 0.066", "F -2.402 0.671 1.079", "N -0.091 1.145 1.749", "Si 0.201 2.704 0.874", "O 0.238 -0.545 -0.021", "P 1.165 -0.850 -1.272", "O 1.120 -2.440 -1.424", "O 2.570 -0.491 -0.884", "O 0.564 -0.186 -2.480", "O -1.503 1.317 -1.607", "O 2.663 0.266 1.740", "O -1.391 -3.205 -1.903", "H -0.520 1.353 2.660", "H 1.061 3.514 1.765", "H -1.097 3.367 0.664", "H 0.901 2.391 -0.382", "H 0.213 -2.793 -1.656", "H -1.764 -2.633 -1.202", "H -2.319 0.862 -1.857", "H 0.858 0.765 1.953", "H -0.779 0.786 -2.025", "H 2.692 0.007 0.782", "H -1.592 -4.112 -1.623", "H 3.306 0.985 1.829"], "intermediate 4": ["F -1.153 -1.075 2.084", "Si -1.185 -0.182 0.670", "F -2.169 -1.320 -0.124", "F -2.550 0.683 1.150", "N -0.112 1.185 1.539", "Si 0.118 2.807 0.785", "O 0.281 -0.929 0.100", "P 1.198 -1.005 -1.172", "O 1.138 -2.526 -1.653", "O 2.624 -0.717 -0.807", "O 0.572 -0.110 -2.241", "O -1.195 0.882 -0.867", "O 2.704 0.397 1.677", "O -1.425 -3.180 -1.972", "H -0.511 1.309 2.477", "H 0.835 3.625 1.790", "H -1.197 3.406 0.497", "H 0.955 2.641 -0.416", "H 0.202 -2.841 -1.826", "H -1.777 -2.566 -1.292", "H -2.064 1.063 -1.258", "H 0.841 0.799 1.703", "H -0.506 0.534 -1.605", "H 2.745 0.009 0.765", "H -1.642 -4.069 -1.650", "H 3.273 1.181 1.643"], "saddle 6": ["F -2.524 0.672 -0.187", "Si -1.188 0.156 0.684", "F -1.899 -1.360 1.004", "F -1.805 0.770 2.130", "N -0.367 1.894 0.381", "Si 1.129 2.361 1.271", "O -0.427 -0.426 -0.785", "P 0.844 -1.212 -1.245", "O 0.317 -2.554 -1.916", "O 1.630 -1.566 0.031", "O 1.603 -0.454 -2.290", "O 0.316 -0.337 1.616", "O 0.798 2.159 -2.299", "O -1.360 -3.723 -0.234", "H -0.289 -3.077 -1.308", "H 2.241 1.533 0.775", "H 0.905 2.228 2.722", "H 1.375 3.783 0.935", "H 1.101 1.218 -2.363", "H 0.171 -0.696 2.505", "H -0.150 1.987 -0.632", "H 1.018 -0.985 0.993", "H 0.170 2.268 -3.029", "H -1.096 2.594 0.561", "H -0.919 -4.312 0.398", "H -1.591 -2.919 0.281"]}, "run_times": ["search by a learned potential (OrbMol-v2) plus a model of solvation (26 atoms): 943 s on 32 vCPUs (AMD EPYC).", "convergence of saddles, with the descents to their ends, by B3LYP-D4 in C-PCM water, in PySCF, 10 runs (26 atoms): 358 to 1,814 s each on 16 vCPUs (AMD EPYC, Intel Xeon).", "relaxation of the lowest candidates by B3LYP-D4 in C-PCM water, in PySCF, 8 runs (26 atoms): 56 to 603 s each on 16 vCPUs (AMD EPYC, Intel Xeon).", "vibrations by B3LYP-D4 in C-PCM water, in PySCF, 12 runs (26 atoms): 413 to 778 s each on 32 vCPUs (AMD EPYC, Intel Xeon).", "search by a learned potential (OrbMol-v2) plus a model of solvation, 3 runs (7 to 10 atoms): 22 to 213 s each on 4 vCPUs (AMD EPYC).", "relaxation of the lowest candidates by B3LYP-D4 in C-PCM water, in PySCF, 5 runs (7 to 16 atoms): 19 to 437 s each on 4 vCPUs (AMD EPYC).", "vibrations by B3LYP-D4 in C-PCM water, in PySCF, 3 runs (7 to 10 atoms): 32 to 110 s each on 4 vCPUs (AMD EPYC).", "search by a learned potential (OrbMol-v2) plus a model of solvation, 2 runs (11 to 16 atoms): 78 to 438 s each on 16 vCPUs (AMD EPYC, Intel Xeon).", "vibrations by B3LYP-D4 in C-PCM water, in PySCF, 2 runs (11 to 16 atoms): 85 to 207 s each on 16 vCPUs (AMD EPYC).", "def2-TZVPD single points in PySCF, in four functionals in SMD water, and in ωB97M-V also in C-PCM and a vacuum, 12 runs (26 atoms): 518 to 697 s each on 8 vCPUs (AMD EPYC, Intel Xeon).", "ωB97M-V/def2-QZVPPD single point in SMD water, in PySCF, 12 runs (26 atoms): 272 to 358 s each on 16 vCPUs (AMD EPYC, Intel Xeon).", "def2-TZVPD single points in PySCF, in four functionals in SMD water, and in ωB97M-V also in C-PCM and a vacuum, 5 runs (7 to 16 atoms): 45 to 262 s each on 4 vCPUs (AMD EPYC).", "ωB97M-V/def2-QZVPPD single point in SMD water, in PySCF, 2 runs (10 to 16 atoms): 56 to 188 s each on 4 vCPUs (AMD EPYC)."]}